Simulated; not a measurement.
{"material": "amorphous Hf₈₀Y₁₂Sr₈ oxynitride with 6% N", "nominal_atomic_percent": {"Hf": 28.51, "N": 3.86, "O": 60.5, "Sr": 2.85, "Y": 4.28}, "how_its_cells_were_made": "The learned potential PET-MAD-S 1.6 cooled 6 melts of about 100 atoms (starting temperature 4400 to 4500 K) at 97 to 99 K/ps, with its pressure corrected to DFT's, to 45% of their starting temperature, and then to 300 K in a few ps. VASP, in r²SCAN+rVV10 without spin, then relaxed each glass's atoms and volume at 0 K. Springs kept the hot anions from pairing. So fast a quench leaves more disorder than a real glass has, and the composition may really crystallise or unmix.", "cells": 6, "density": {"method": "The volume that VASP's r²SCAN+rVV10 gave after the learned potential's quench.", "known_error": "It was 4% from the measured density (root mean square) in 45 oxide glasses and dense films.", "g_per_cm3": 8.44}, "thermal_conductivity": {"method": "Calculated by the harmonic theory of Allen and Feldman, in r²SCAN+rVV10 without spin, by our plane-wave PAW DFT code. That relaxed each cell's atoms again at its volume, to 0.003 eV/Å, and found its force constants by perturbation theory, at 500 eV and Γ. They were interpolated to 4×4×4 wavevectors, with the long-ranged forces of the Born charges. A mode's diffusivity sums its couplings to the others by the heat flux, and we gave that sum's delta function a Gaussian's standard deviation of 1.1 meV, which is four spacings of the lower half of the modes. The modes have Bose–Einstein statistics, and the structure is frozen at every temperature. Anharmonicity, the long free paths of sound waves, any electrons' heat and a film's interfaces are left out.", "known_error": "It usually reads low, and it failed its check on films. For about 55 bulk oxide glasses at room temperature, it gave a median 0.8 of the measured value, and 0.65 to 1.1 for eight in ten. About a quarter of those were measured as diffusivities, which we multiplied by our own heat capacities. For 19 oxide and nitride films the median was 0.8 too, but that range was 0.5 to 1.6, and it predicted the changes between one laboratory's films no better than assuming none. In–Zn and In–Ga–Zn oxides read 0.45 to 0.75, and no oxide of Hf or Zr could be checked. Other temperatures are nearly unchecked, and the cold values can be much lower still, as Si₃N₄'s was at 100 K.", "numerical_tests": "In tests on three to fourteen oxide cells each, other k-points, a higher cutoff or HSE06 moved the value at 300 K by under 2%. Twice the atoms moved Al₂O₃'s by 2%, and SiO₂'s by −1 ± 8%. VASP's force constants, with our own sum, agreed within 3% in two cells.", "cautions": ["Some of these results are doubtful; see the notes after them."], "at_300_k_w_per_m_k": 0.774, "its_standard_error_over_the_cells": 0.02, "by_cell_at_300_k_w_per_m_k": {"1": 0.797, "2": 0.791, "3": 0.805, "4": 0.693, "5": 0.797, "6": 0.76}, "thermal_diffusivity_at_300_k_mm2_per_s": 0.322, "by_temperature_w_per_m_k": {"100 K": 0.402, "150 K": 0.54, "200 K": 0.644, "250 K": 0.72, "300 K": 0.774, "400 K": 0.841, "500 K": 0.878, "600 K": 0.901}, "notes_on_the_results": {"cautions": ["In cell 2, some interpolated modes away from Γ are imaginary, and are left out."]}}, "minimum_thermal_conductivity": {"method": "Cahill and Pohl's formula, for comparison, with the speeds of sound from Voigt's averages of VASP's r²SCAN+rVV10 elastic constants. For those a learned potential proposed how the ions follow a strain.", "known_error": "For about 75 oxides and nitrides, the value at 300 K was a median 1.0 times the measured one, and 0.7 to 1.6 for eight in ten. Such cells' Young's moduli average about a fifth under the measured ones, so the speeds are probably a tenth low.", "longitudinal_and_transverse_speeds_km_per_s": [4.61, 2.35], "at_300_k_w_per_m_k": 0.84, "at_high_temperature_w_per_m_k": 0.92}, "thermodynamics": {"method": "Our harmonic sums over the same r²SCAN+rVV10 modes of our DFT code, at constant volume.", "known_error": "They weren't checked against measurements. They leave out anharmonicity, expansion, the glass transition and the configurational entropy.", "heat_capacity_j_per_g_k": {"100 K": 0.125, "150 K": 0.183, "200 K": 0.227, "250 K": 0.261, "300 K": 0.285, "400 K": 0.315, "500 K": 0.333, "600 K": 0.343}, "vibrational_entropy_at_300_k_j_per_k_and_mole_of_atoms": 21.2, "zero_point_energy_mev_per_atom": 65.1}, "vibrations": {"method": "Our sums over the same harmonic r²SCAN+rVV10 modes and Allen–Feldman diffusivities of our DFT code, with the cells pooled. A participation ratio is 1 where all atoms share a mode's energy equally.", "known_error": "They weren't checked against measurements. In four cells of various glasses, VASP's wavenumbers agreed within about 5 cm⁻¹ (root mean square). So small a cell describes the lowest band poorly, and overstates a localised mode's participation ratio.", "columns": ["per cent of the modes", "their mean diffusivity in mm²/s", "per cent of the conductivity at 300 K", "their mean participation ratio at Γ", "per cent of the infrared intensity at Γ, by the Born charges of every cell"], "by_wavenumber_per_cm": {"0 to 50": [2.2, 0.792, 6.9, 0.21, 0.2], "50 to 100": [9.0, 0.457, 16.4, 0.24, 0.8], "100 to 150": [11.1, 0.376, 16.3, 0.27, 1.5], "150 to 200": [9.5, 0.326, 11.8, 0.32, 3.2], "200 to 250": [8.5, 0.244, 7.6, 0.33, 6.0], "250 to 300": [6.6, 0.228, 5.2, 0.32, 10.8], "300 to 350": [6.0, 0.258, 5.1, 0.3, 15.1], "350 to 400": [6.5, 0.286, 5.7, 0.31, 15.0], "400 to 450": [7.1, 0.299, 6.2, 0.31, 13.9], "450 to 500": [6.9, 0.289, 5.3, 0.3, 11.6], "500 to 550": [6.5, 0.273, 4.3, 0.29, 8.2], "550 to 600": [6.0, 0.258, 3.4, 0.27, 5.7], "600 to 650": [4.0, 0.275, 2.2, 0.26, 2.7], "650 to 700": [3.4, 0.282, 1.7, 0.26, 2.0], "700 to 750": [3.4, 0.234, 1.3, 0.21, 1.7], "750 to 800": [2.3, 0.105, 0.4, 0.12, 0.9], "800 to 850": [1.1, 0.046, 0.1, 0.05, 0.7], "850 to 900": [0.1, 0.052, 0.0, 0.02, 0.1]}}, "dielectric_response": {"method": "Perturbation theory in r²SCAN+rVV10 by our DFT code, on a shifted 2×2×2 mesh, with the ions' part from the harmonic modes at Γ. One soft mode can dominate that part in a cell, so these are medians over every cell.", "known_error": "These weren't themselves checked against measurements. In 356 oxide cells both constants were a median 2% above those of a method in VASP, whose static constant erred by about 25% against measured oxides. That one was 1.6 to 1.8 times too high for five of nine films with much La or Zr, and only 0.4 to 0.6 of the four highest measured constants, those of Nb₂O₅, SrTa₂O₆, LaLuO₃ and a bismuth borate.", "electronic_dielectric_constant": 4.31, "static_dielectric_constant": 19.7, "mean_born_charges_e": {"Hf": 4.82, "N": -3.04, "O": -2.48, "Sr": 2.66, "Y": 3.93}}, "run_times": ["r²SCAN+rVV10 relaxation, perturbation theory with a field and Allen–Feldman sums in our DFT code, 6 runs (98 to 101 atoms): 863 to 1,214 s each on 16 vCPUs (AMD EPYC, Intel Xeon)."]}